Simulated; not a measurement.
{"material": "amorphous Sb₄₃Ge₂₄Se₂₆Te₇", "family": "selector and phase-change alloys", "design": {"base": "Sb", "second": "Ge", "second_percent": 24, "third": "Te", "third_percent": 7, "fourth": "Se", "fourth_percent": 26}, "nominal_atomic_percent": {"Ge": 24.0, "Sb": 43.0, "Se": 26.0, "Te": 7.0}, "method": "One cell of this glass, which learned potentials quenched from the melt and DFT then relaxed. One cell's values scatter about the glass's. The melts were cooled under a load, which was chosen to bring six trial glasses near their measured densities. So fast a quench leaves more disorder than a real glass has, and the composition may really crystallise or unmix. VASP then calculated the cells in r²SCAN+rVV10 at one k-point, without spin. A cell counts as relaxed if no force is over 0.15 eV/Å. A learned potential proposes how the ions follow a strain or a field, and directions in which it slides are pinned. That can leave one cell's modulus a fifth too high. The moduli are Voigt's averages, an upper bound. Neighbours are counted within 0.4 Å of the sum of their covalent radii but not across four-membered rings, and their means are over the atoms. The mean bond length averages each kind of bond's median. The formation energy is from the elements' crystals and molecules, whose runs had their own cutoff and k-meshes, with no correction. The electrons' responses are plain r²SCAN's. The spectrum is of independent electrons on a finer mesh, with the empty bands raised by HSE06's shift. Tauc's line is fitted where α is 100,000 to 400,000 per cm. The index is at 1550 nm, from that spectrum alone. The index leaves out the defects' absorption, below the Tauc gap or under 0.25 eV in r²SCAN. A nearly gapless cell's index can be a fifth from the others'.", "check_against_measurements": {"summary": "Against measurements on chalcogenide films and glasses, this method's mean error, and its root-mean-square error in a change, were: density 3% low and 4% (32 cases, and 1 with no value); Young's modulus 14% low and 20% (32 cases); index 7% high and 11% (18 cases); dielectric constant κ 4% high and 24% (8 cases, and 2 with no value); Tauc gap 22% low and 29% (27 cases). Over amorphous materials of all sorts, they were 1% high and 2% for 50 bond lengths, and 1% high and 13% for 53 coordination numbers. Between like materials the Tauc gap did no better than predicting no change. There were too few cases to judge dielectric constant κ. No formation energy or thermal conductivity was compared.", "properties": {"density": {"bar": "met", "least_change_taken_as_resolved": "10%"}, "Young's modulus": {"bar": "missed, with an error in a change of 20%, against a bar of 13% and 44% for predicting no change", "least_change_taken_as_resolved": "22%"}, "refractive index": {"bar": "missed, with an error in a change of 11%, against a bar of 3.5% and 22% for predicting no change", "least_change_taken_as_resolved": "13%"}, "mean bond length": {"bar": "missed, with an error in a change of 2.7% among films, against a bar of 2% and 22% for predicting no change", "least_change_taken_as_resolved": "4%"}, "mean coordination number": {"bar": "missed, with an error in a change of 13% (15% among films), against a bar of 10% and 69% for predicting no change", "least_change_taken_as_resolved": "17%"}}, "failed": {"Tauc gap, between like materials": "an error in a change of 29%, against a bar of 9% and 24% for predicting no change"}}, "atoms_in_the_cell": {"Ge": 24, "Sb": 44, "Se": 26, "Te": 7}, "density_g_per_cm3": 5.448, "youngs_modulus_gpa": 29.29, "mean_coordination": 3.03, "mean_bond_length_angstrom": 2.679, "formation_energy_ev_per_atom": -0.013, "bulk_modulus_gpa": 23.176, "shear_modulus_gpa": 11.358, "failures": [], "structure_from_the_learned_potential": {"cubic_cell_side_angstrom": 14.406, "positions_angstrom": {"Ge": [[4.392, 4.547, 10.683], [10.934, 12.288, 13.329], [10.668, 4.851, 4.536], [2.599, 11.806, 8.598], [4.917, 12.003, 9.422], [2.205, 12.439, 12.647], [14.345, 12.85, 11.739], [6.105, 10.771, 6.039], [4.876, 13.811, 0.293], [0.006, 0.202, 10.057], [6.192, 1.86, 8.733], [2.933, 0.89, 2.945], [1.013, 8.142, 3.97], [7.674, 10.181, 4.193], [4.287, 9.067, 6.306], [6.435, 10.122, 10.167], [11.498, 10.064, 14.268], [14.033, 3.8, 9.61], [10.875, 6.636, 12.425], [7.76, 6.511, 3.647], [10.789, 11.934, 5.505], [8.289, 13.202, 8.106], [12.177, 7.617, 6.215], [5.949, 13.862, 8.105]], "Sb": [[9.711, 9.511, 5.813], [7.742, 4.938, 7.359], [6.999, 3.984, 3.055], [11.364, 2.177, 2.242], [0.566, 12.1, 1.72], [10.733, 1.57, 12.476], [9.588, 14.107, 10.237], [13.374, 10.745, 10.491], [1.089, 8.45, 8.061], [12.516, 1.681, 6.602], [1.834, 14.38, 8.151], [9.972, 4.996, 14.293], [6.313, 6.229, 11.526], [1.223, 2.523, 1.707], [4.581, 11.464, 1.591], [2.093, 6.892, 12.542], [3.99, 7.583, 8.571], [12.13, 14.17, 8.697], [2.758, 7.276, 0.912], [4.052, 5.4, 4.295], [8.122, 12.197, 2.498], [8.723, 3.668, 12.017], [4.401, 8.442, 11.516], [3.693, 8.245, 3.824], [13.006, 11.846, 6.979], [3.024, 4.86, 8.367], [7.679, 11.234, 12.364], [0.076, 14.043, 5.844], [9.351, 14.246, 14.357], [5.172, 13.265, 5.646], [8.002, 10.612, 7.941], [7.452, 14.385, 4.253], [6.58, 2.751, 13.709], [2.356, 10.458, 0.096], [7.119, 7.2, 9.022], [13.978, 10.417, 3.905], [11.508, 9.769, 2.546], [6.858, 14.067, 12.787], [10.274, 6.141, 9.844], [9.634, 14.203, 6.13], [3.67, 4.657, 1.551], [1.509, 3.865, 4.366], [13.747, 9.373, 13.03], [10.991, 12.53, 2.94]], "Se": [[6.983, 6.988, 5.853], [7.011, 8.499, 2.577], [9.031, 3.159, 4.666], [11.739, 3.889, 10.178], [0.224, 3.006, 7.465], [5.518, 3.505, 7.113], [12.998, 13.573, 13.559], [3.049, 1.844, 5.123], [2.542, 12.879, 3.29], [4.001, 13.284, 11.238], [11.256, 5.393, 6.724], [0.863, 5.857, 9.69], [13.233, 6.904, 12.606], [10.093, 6.795, 3.346], [0.404, 2.23, 11.241], [11.992, 3.225, 14.256], [8.258, 2.376, 1.279], [5.004, 2.24, 10.772], [2.242, 10.46, 6.534], [5.176, 0.975, 2.1], [1.779, 10.289, 10.304], [0.372, 6.838, 5.914], [12.606, 4.133, 3.402], [0.432, 6.849, 2.015], [2.907, 4.433, 12.552], [10.709, 11.609, 11.021]], "Te": [[8.743, 2.272, 8.908], [5.851, 9.773, 13.934], [12.001, 8.133, 8.862], [9.509, 8.598, 13.46], [6.168, 5.471, 0.495], [13.665, 0.651, 2.585], [2.536, 0.322, 13.905]]}}, "structure_relaxed_by_dft": {"cubic_cell_side_angstrom": 14.521, "positions_angstrom": {"Ge": [[4.429, 4.608, 10.754], [10.987, 12.354, 13.414], [10.835, 4.917, 4.527], [2.584, 11.818, 8.686], [4.876, 12.12, 9.601], [2.166, 12.595, 12.76], [14.422, 12.941, 11.81], [6.143, 10.82, 6.074], [4.88, 14.004, 0.282], [14.512, 0.196, 10.103], [6.169, 1.904, 8.719], [2.913, 0.912, 3.059], [1.055, 8.29, 3.883], [7.786, 10.276, 4.282], [4.307, 9.129, 6.33], [6.415, 10.208, 10.271], [11.515, 10.102, 14.349], [14.273, 3.77, 9.668], [11.074, 6.6, 12.495], [7.829, 6.612, 3.699], [10.88, 12.097, 5.657], [8.293, 13.327, 8.21], [12.318, 7.664, 6.25], [5.908, 13.966, 8.181]], "Sb": [[9.804, 9.64, 5.963], [7.836, 5.032, 7.368], [7.066, 4.007, 3.095], [11.5, 2.174, 2.235], [0.527, 12.286, 1.64], [10.902, 1.484, 12.408], [9.23, 14.256, 10.539], [13.409, 10.79, 10.641], [1.045, 8.498, 8.046], [12.959, 1.581, 6.534], [1.922, 14.41, 8.286], [10.241, 4.872, 14.375], [6.358, 6.306, 11.588], [1.18, 2.564, 1.86], [4.446, 11.72, 1.769], [2.144, 6.989, 12.58], [4.084, 7.72, 8.655], [12.133, 0.078, 8.847], [2.884, 7.403, 0.827], [4.045, 5.408, 4.234], [8.159, 12.35, 2.602], [8.888, 3.634, 12.135], [4.475, 8.515, 11.688], [3.758, 8.292, 3.819], [12.929, 12.127, 7.439], [3.132, 4.995, 8.388], [7.656, 11.202, 12.546], [0.226, 13.864, 6.016], [9.43, 14.364, 14.371], [5.18, 13.31, 5.703], [8.02, 10.7, 8.029], [7.447, 0.014, 4.371], [6.716, 2.682, 13.797], [2.387, 10.621, 0.089], [7.121, 7.281, 9.053], [14.123, 10.566, 3.793], [11.62, 9.854, 2.523], [7.09, 14.097, 12.654], [10.441, 6.062, 9.902], [9.656, 14.377, 6.24], [3.675, 4.716, 1.432], [1.499, 3.951, 4.489], [13.842, 9.48, 13.211], [11.042, 12.602, 3.037]], "Se": [[6.984, 7.116, 5.873], [7.173, 8.64, 2.592], [9.2, 3.226, 4.674], [11.943, 3.814, 10.077], [0.475, 2.864, 7.581], [5.589, 3.596, 7.078], [13.062, 13.638, 13.677], [2.888, 1.8, 5.274], [2.488, 12.983, 3.332], [3.865, 13.508, 11.302], [11.558, 5.349, 6.708], [0.917, 5.892, 9.705], [13.4, 6.971, 12.823], [10.176, 6.911, 3.458], [0.529, 2.197, 11.318], [12.212, 3.088, 14.343], [8.319, 2.369, 1.325], [5.042, 2.292, 10.808], [2.241, 10.516, 6.583], [5.122, 0.995, 2.218], [1.649, 10.312, 10.351], [0.38, 6.942, 5.801], [12.676, 4.28, 3.162], [0.524, 6.986, 1.921], [2.948, 4.521, 12.647], [10.684, 11.826, 11.097]], "Te": [[8.703, 2.305, 8.901], [5.79, 9.781, 14.135], [12.124, 8.107, 8.949], [9.599, 8.548, 13.439], [6.262, 5.347, 0.488], [13.785, 0.675, 2.784], [2.384, 0.283, 14.148]]}}, "run_times": ["melt and quench on a learned NEP in LAMMPS, and an anneal on PET-MAD-S 1.6, 6 runs (99 to 101 atoms): 736 to 940 s each on 4 vCPUs (AMD EPYC, Intel Xeon).", "r²SCAN+rVV10 relaxation in VASP, 6 runs (99 to 101 atoms): 374 to 1,084 s each on 16 vCPUs (AMD EPYC, Intel Xeon).", "r²SCAN response to a field in VASP, 2 runs (99 to 101 atoms): 3,532 to 4,188 s each on 16 vCPUs (AMD EPYC, Intel Xeon).", "r²SCAN+rVV10 elastic constants in VASP, 6 runs (99 to 101 atoms): 609 to 1,404 s each on 16 vCPUs (AMD EPYC, Intel Xeon).", "HSE06 levels in VASP, 4 runs (99 to 101 atoms): 164 to 235 s each on 16 vCPUs (AMD EPYC, Intel Xeon).", "r²SCAN optical spectrum in VASP, 4 runs (99 to 101 atoms): 445 to 721 s each on 16 vCPUs (AMD EPYC).", "r²SCAN response to a field in VASP, with no result, 2 runs: 76 to 139 s each on 16 vCPUs (AMD EPYC, Intel Xeon).", "r²SCAN+rVV10 force constants in VASP (101 atoms): 713 s on 16 vCPUs (AMD EPYC)."]}